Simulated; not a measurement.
{"film": "amorphous Al₃O₃N", "guest": "Be", "charge": "+2", "method": "Plane-wave PAW DFT in our DFT code, at Γ, in fixed periodic cells with one added atom of the guest. Many starts were proposed by a learned potential, and r²SCAN found every structure here, with a cutoff of 330 eV, coarse grids and a held total spin. Energies are single points at those structures, with a free spin and the program's search for lower electronic states, in r²SCAN, r²SCAN+rVV10 and PBEsol at 570 eV, and in HSE06 and DD-PBE0 at 510 eV. (The cutoffs are smooth, and the program's warnings quote their upper ends, 10% higher.) Another method may prefer another site, spin or path than r²SCAN's. DD-PBE0 is PBE0 with 1/ε∞ of exact exchange, here 0.31. A full shell with a wide gap was tested for a magnetic state only in r²SCAN. There is no spin–orbit coupling, and no thermal or zero-point term. A cell's highest filled and lowest empty Kohn–Sham levels are given where they lie at the guest, shifted for its images, which can put them outside the gap.", "cells": "The film is modelled by 6 periodic cells, with no surface, which were chosen from 12 for a low energy and a wide gap. First the learned potential PET-MAD-S 1.6 quenched them from the melt at a median rate of about 60 K/ps, with springs to keep hot anions from pairing. r²SCAN, in an earlier build of our DFT code, then aged each by keeping whichever of over 100 local disturbances lowered it, and r²SCAN+rVV10 relaxed it to zero stress. This record uses 2 of them.", "check_against_measurements": "This film and charge haven't been checked. In the method's main check, which it missed, singly charged ions' barriers in SiO₂ and As₂Se₃ were about a quarter too low. Six looser comparisons were from 56% too low to 31% too high, and four disputed or doubtful measurements were missed by factors of 2 to 9.", "known_errors": "Cells' barriers scatter by a median 21% of their mean. A missed chain leaves a barrier too high, and a missed site too low. Searched twice as hard from another seed, 11 barriers under 2.8 eV moved by a mean of 7% (37% at worst). Higher ones are usually too high: 11 moved by a mean of 12% (39% at worst), mostly downwards. The RPA, at r²SCAN's structures, differed from 113 full shells' barriers by a mean of 4%, and VASP's r²SCAN from 14 barriers by 1%. In cells four times as large, 9 barriers at charge +1 moved by a mean of 1.4%, and 3 other saddles weren't found again. Real films have rarer and deeper traps, and other defects, than a few small cells do.", "film_alone": {"atoms_in_a_cell": {"Al": 48, "N": 16, "O": 48}, "density_g_per_cm3": 3.19, "r²SCAN_permittivity_at_Γ_as_a_median_of_three_cells": {"static": 8.93, "optical": 3.19}, "gap_at_Γ_eV": {"r²SCAN": 3.8, "r²SCAN+rVV10": 3.74, "PBEsol": 3.14, "HSE06": 4.7, "DD-PBE0": 5.99}}, "definitions": "A cell's barrier is the highest top on the lowest chain of hops found that takes the guest from its lowest site to a site at least 10 Å away, and counts from the lowest site. The search, in r²SCAN, pulled the guest from the low sites in many directions, ran elastic bands between some of them, converged the saddles that mattered, and relaxed to both sides of each. The other methods were run only at the first site and r²SCAN's one or two highest tops, so they can miss their own highest. It's that atom's own barrier, with no field and no other defect. The charge is the whole cell's, and the barrier has no correction for its images. The film's strain energy is that of its atoms as they stand, with the guest taken away, over the untouched film. Its lasting change compares the last site with the first, each emptied and relaxed. Two of the film's atoms count as bonded up to 0.33 Å over their covalent radii's sum, unless both are Si, Ge, B or P and they share two or more N, O or C neighbours. A bond is listed as broken or made only if their distance also changes by over 0.5 Å, and a metal's contacts with metals, Si or Ge aren't listed.", "this_charge's_mean_energy_over_the_stablest_at_mid-gap_eV": {"r²SCAN": 0.0, "HSE06": 0.0}, "mean_barrier_eV": {"r²SCAN": 2.64, "r²SCAN+rVV10": 2.66, "PBEsol": 2.6, "HSE06": 2.58, "DD-PBE0": 2.59}, "methods_spread_percent_of_r²SCAN's": 3, "methods_agree_on_the_cells'_order": true, "rates": {"about": "log₁₀ of the rate a second of such a move, from each method's mean barrier, with an assumed prefactor of 10¹³ a second, no field, and the film and the charge unchanged. An error of 0.2 eV is 1.5 powers of ten at 400 °C.", "100 °C": {"r²SCAN": -22.7, "r²SCAN+rVV10": -22.9, "PBEsol": -22.1, "HSE06": -21.8, "DD-PBE0": -22.0, "r²SCAN's_slowest_and_fastest_cells": [-27.1, -18.0]}, "400 °C": {"r²SCAN": -6.8, "r²SCAN+rVV10": -6.9, "PBEsol": -6.5, "HSE06": -6.3, "DD-PBE0": -6.4, "r²SCAN's_slowest_and_fastest_cells": [-9.3, -4.2]}}, "by_cell": {"cell 1": {"search": "3 paths that a learned potential proposed, 327 pulls and 10 bands met 166 sites and 49 converged saddles, in 12,328 force calls, of which the last 4,940 gained little or nothing.", "barrier_eV": {"r²SCAN": 2.97, "r²SCAN+rVV10": 2.97, "PBEsol": 2.81, "HSE06": 2.98, "DD-PBE0": 3.0}, "r²SCAN": {"lowest_site": {"film's_bonds_changed": {"broken": {"Al–O": 4, "Al–N": 2}, "made": {"Al–N": 1, "Al–O": 3}}, "neighbours_Å": "O 1.52, O 1.54, N 1.57", "guest's_Bader_charge_e": 1.73, "cell's_moment_μB": 0, "film's_strain_energy_eV": 2.8, "atoms_within_3.6_Å_of_the_guest_xyz": "O -1.49 -0.02 -0.30; O 0.88 0.28 -1.24; N 0.81 -0.93 0.97; Al -0.43 -0.75 -2.32; Al 2.45 -0.34 0.14; Al -1.96 -1.21 0.92; O 2.07 1.50 0.70; Al 0.90 -2.49 -0.02; Al 1.36 2.03 -1.16; O 0.34 -2.40 -1.70; O -1.10 -2.78 0.70; O -1.36 0.85 -2.64; Al 1.31 1.56 2.38; O -1.59 -0.70 2.64; N -0.44 2.21 2.21; Al 0.72 -1.55 2.68; O -0.05 3.10 -0.70; Al -2.70 1.12 -1.39; Al -1.23 2.99 0.62; O 2.65 -2.04 -0.41; O -2.76 2.26 0.10"}, "highest_top": {"distance_from_the_lowest_site_Å": 9.1, "film's_bonds_changed_since_then": {"broken": {"Al–O": 1}, "made": {"Al–O": 1, "Al–N": 1}}, "neighbours_Å": "O 1.53, O 1.62, O 1.67, Al 2.39", "guest's_Bader_charge_e": 1.75, "cell's_moment_μB": 0, "film's_strain_energy_eV": 3.25, "atoms_within_3.6_Å_of_the_guest_xyz": "O -0.97 -0.38 1.11; O 1.03 0.95 0.81; O 0.51 0.24 -1.57; O -1.09 1.92 -0.29; Al 1.50 1.50 -0.86; Al -0.62 1.58 1.55; O 1.73 -1.55 0.12; Al 0.63 -1.97 -1.19; N -1.21 -1.57 -1.39; Al -0.91 -0.19 -2.60; Al -0.11 -1.05 2.60; Al -2.57 -1.42 0.43; Al 2.94 -0.43 0.76; Al -2.64 1.42 -1.14; O 3.09 0.81 -0.58; O 0.05 0.73 3.20; O -3.40 0.13 -0.28; Al 1.80 1.38 2.67; O 0.53 -2.68 2.19; O 2.48 -0.38 2.51"}, "hops": [{"top_eV": 2.93, "neighbours_at_the_top_Å": "O 1.53, O 1.68, N 1.83, Al 2.44", "next_site_eV": 0.1, "neighbours_there_Å": "O 1.59, N 1.59, O 1.67, O 1.92", "guest_moves_Å": 3.5, "film's_largest_move_Å": 0.6}, {"top_eV": 2.16, "neighbours_at_the_top_Å": "O 1.56, N 1.62, O 1.72, Al 2.08, N 2.10", "next_site_eV": 1.73, "neighbours_there_Å": "O 1.63, N 1.71, N 1.73, O 1.80, Al 2.25", "guest_moves_Å": 2.6, "film's_largest_move_Å": 0.9, "lesser_sites_passed": 1}, {"top_eV": 2.34, "neighbours_at_the_top_Å": "O 1.56, O 1.58, N 1.86, O 2.20, Al 2.26", "next_site_eV": 0.94, "neighbours_there_Å": "O 1.52, O 1.54, O 1.56", "guest_moves_Å": 1.8, "film's_largest_move_Å": 0.6}, {"top_eV": 2.61, "top_is": "the highest point of a pull or a band, as no saddle converged", "neighbours_at_the_top_Å": "O 1.51, O 1.52, O 1.60", "next_site_eV": 2.43, "neighbours_there_Å": "O 1.55, O 1.59, O 1.62, O 1.80, Al 2.15", "guest_moves_Å": 2.1, "film's_largest_move_Å": 0.5, "lesser_sites_passed": 1}, {"top_eV": 2.86, "neighbours_at_the_top_Å": "O 1.56, O 1.57, O 1.59, O 2.18", "next_site_eV": 2.64, "neighbours_there_Å": "O 1.55, O 1.57, O 1.64, O 1.83", "guest_moves_Å": 1.7, "film's_largest_move_Å": 0.6, "lesser_sites_passed": 1}, {"top_eV": 2.97, "neighbours_at_the_top_Å": "O 1.53, O 1.62, O 1.67, Al 2.39", "next_site_eV": 2.22, "neighbours_there_Å": "O 1.50, O 1.62, N 1.65, O 2.18, Al 2.36", "guest_moves_Å": 1.7, "film's_largest_move_Å": 0.6}], "film's_bonds_changed_at_the_end": {"broken": {"Al–N": 1, "Al–O": 2}, "made": {"Al–O": 1, "Al–N": 1}}, "lasting_change_in_the_film_eV": 0.0}}, "cell 2": {"search": "18 paths that a learned potential proposed, 245 pulls and 9 bands met 141 sites and 62 converged saddles, in 8,773 force calls, of which the last 3,634 gained little or nothing.", "barrier_eV": {"r²SCAN": 2.3, "r²SCAN+rVV10": 2.34, "PBEsol": 2.4, "HSE06": 2.18, "DD-PBE0": 2.17}, "r²SCAN": {"lowest_site": {"film's_bonds_changed": {"broken": {"Al–O": 3}, "made": {"Al–O": 2}}, "neighbours_Å": "O 1.55, O 1.66, O 1.70, O 1.87", "guest's_Bader_charge_e": 1.77, "cell's_moment_μB": 0, "film's_strain_energy_eV": 4.39, "atoms_within_3.6_Å_of_the_guest_xyz": "O -1.05 -0.43 -1.05; O 1.09 -1.22 0.29; O 0.32 1.65 0.24; O -0.47 0.02 1.81; Al 0.16 -1.68 1.78; Al 0.64 1.59 2.14; Al -0.90 2.76 -0.51; Al -1.36 -2.08 -1.70; Al 1.74 2.63 -0.44; O 2.65 1.49 1.11; Al -1.96 0.85 2.45; Al 2.71 -1.80 -0.29; Al -2.50 0.34 -2.11; O -1.44 -2.29 2.12; N -2.55 2.17 -1.00; O 2.88 1.56 -1.30"}, "highest_top": {"distance_from_the_lowest_site_Å": 6.3, "film's_bonds_changed_since_then": {"broken": {"Al–O": 3}, "made": {"Al–O": 4}}, "neighbours_Å": "O 1.50, O 1.52, O 1.57", "guest's_Bader_charge_e": 1.74, "cell's_moment_μB": 0, "film's_strain_energy_eV": 4.36, "atoms_within_3.6_Å_of_the_guest_xyz": "O 1.35 -0.12 0.63; O -0.96 1.15 -0.28; O -0.93 -1.19 0.45; Al 0.64 -1.74 1.19; Al -2.30 -0.30 -0.31; Al -0.11 2.60 0.80; Al -0.63 1.95 -1.88; O 1.12 -2.57 -0.25; O 0.04 -1.10 -2.67; O 0.87 1.28 -2.45; Al 2.97 0.01 -0.07; O -0.09 1.98 2.58; Al 0.30 -2.73 -1.84; O -2.56 -0.50 -2.06; O -1.40 -0.51 3.19; O 1.02 -1.79 2.95"}, "hops": [{"top_eV": 2.26, "neighbours_at_the_top_Å": "O 1.57, O 1.58, O 1.60, Al 2.23", "next_site_eV": 0.88, "neighbours_there_Å": "O 1.55, O 1.56, O 1.64, O 1.97", "guest_moves_Å": 1.8, "film's_largest_move_Å": 1.5}, {"top_eV": 1.89, "neighbours_at_the_top_Å": "O 1.63, N 1.70, O 1.84", "next_site_eV": 1.0, "neighbours_there_Å": "N 1.62, O 1.65, O 1.68", "guest_moves_Å": 3.2, "film's_largest_move_Å": 1.5, "lesser_sites_passed": 4}, {"top_eV": 1.98, "neighbours_at_the_top_Å": "O 1.62, N 1.71, O 1.98", "next_site_eV": 0.68, "neighbours_there_Å": "O 1.54, O 1.60, N 1.64", "guest_moves_Å": 1.4, "film's_largest_move_Å": 1.0, "lesser_sites_passed": 2}, {"top_eV": 2.3, "neighbours_at_the_top_Å": "O 1.50, O 1.52, O 1.57", "next_site_eV": 1.15, "neighbours_there_Å": "O 1.62, O 1.68, O 1.68, O 1.76", "guest_moves_Å": 3.6, "film's_largest_move_Å": 0.7, "lesser_sites_passed": 4}, {"top_eV": 1.83, "neighbours_at_the_top_Å": "O 1.59, O 1.65, O 2.00, O 2.05", "next_site_eV": 0.84, "neighbours_there_Å": "O 1.63, O 1.68, O 1.79, N 1.81", "guest_moves_Å": 2.7, "film's_largest_move_Å": 1.0, "lesser_sites_passed": 1}, {"top_eV": 1.35, "neighbours_at_the_top_Å": "O 1.61, N 1.67, O 1.71, O 2.09", "next_site_eV": 1.31, "neighbours_there_Å": "O 1.66, N 1.72, O 1.76, O 1.80", "guest_moves_Å": 1.1, "film's_largest_move_Å": 1.0, "lesser_sites_passed": 1}], "film's_bonds_changed_at_the_end": {"broken": {"Al–O": 4, "Al–N": 1}, "made": {"Al–O": 3}}, "lasting_change_in_the_film_eV": -1.47}}}, "run_times": ["further relaxations at one charge, in r²SCAN at the searches' cutoff, in our DFT code, 2 runs (113 atoms): 54 to 70 s each on one H100.", "a stretch of the search for hops, in r²SCAN at the searches' cutoff, in our DFT code, 4 runs (113 atoms): 305 to 755 s each on one H100.", "searches for saddles and their ends with a learned potential, and not DFT, 4 runs (113 atoms): 425 to 472 s each on one shared H100.", "saddles from proposed paths, in r²SCAN at the searches' cutoff, in our DFT code, 2 runs (113 atoms): 57 to 256 s each on one H100.", "single points in r²SCAN, with the search for lower states, in our DFT code, 8 runs (112 to 113 atoms): 44 to 314 s each on 8 vCPUs (AMD EPYC 9755).", "single points in r²SCAN, then r²SCAN+rVV10, then PBEsol, with the search for lower states, in our DFT code, 6 runs (113 atoms): 57 to 83 s each on 8 vCPUs (AMD EPYC 9755).", "single points in HSE06, then DD-PBE0, with the search for lower states, in our DFT code, 6 runs (113 atoms): 13 to 27 s each on one H100.", "relaxations of the film with the guest taken out, in r²SCAN at the searches' cutoff, in our DFT code, 2 runs (112 atoms): 188 to 246 s each on 4 vCPUs (AMD EPYC 9755)."]}